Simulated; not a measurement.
{"formula": "BiAuO2", "space_group": "P2_1/m", "property": "Bader charges", "method": {"name": "r²SCAN, with Bader's analysis of the density", "program": "our DFT code", "known_error": "In our tests on over 100 crystals, our DFT code's and VASP's mean charges of an element differed by 0.01 e in the median, and by about 0.3 e at most, in perchlorates, where our DFT code's match a calculation with all the electrons."}, "notes": ["A Bader charge is not an oxidation state: in a salt it's usually smaller, and in an alloy it also counts how the atoms share the space.", "Our own script averages the atoms' charges, and gives any maximum of the density on a bond between two like atoms of a non-metal or metalloid to those atoms.", "The values leave out spin–orbit coupling.", "The remaining notes are on the crystal's structure and ground state.", "In our tests on compounds of Rh, Ir, Pd, Pt or Au with oxygen or a halogen, the gap in r²SCAN was typically 30 to 50% narrower than HSE06's, which may itself be too wide.", "With spin–orbit coupling a gap in r²SCAN is usually too narrow, so it needn't be nearer the real one than the gap without."], "caution": "The crystal's structure or ground state is in some doubt; see the notes after the results.", "structure": {"cell": {"a": 6.435, "b": 3.612, "c": 6.717, "beta": 116.11}, "sites": [["Bi", "2e", 0.0695, 0.25, 0.2657], ["Au", "2e", 0.4706, 0.25, 0.8115], ["O", "2e", 0.1215, 0.25, 0.6925], ["O", "2e", 0.8172, 0.25, 0.9171]], "relaxed_in": "r²SCAN", "starting_structure": "a calculated one from the Materials Project"}, "values": {"mean_charges_e": {"Bi": 1.92, "Au": 0.37, "O": -1.15}, "mean_basin_volumes_Å3": {"Bi": 19.8, "Au": 25.4, "O": 12.5}}, "ground_state": {"method": "r²SCAN", "program": "our DFT code", "energy_above_hull_meV_per_atom": 49, "magnetic_order": "none"}, "notes_on_the_results": {"notes": ["The remaining notes are on the crystal's structure and ground state.", "Learned potentials relaxed some other structures of this formula and put them higher, and DFT didn't calculate them, so one may still be lower."]}, "run_times": {"this_property": ["Our DFT code, r²SCAN single point with Bader charges (8 atoms, 270 k-points): 17 s on 4 vCPUs (AMD EPYC)."]}}